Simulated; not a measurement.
{"formula": "Y2NiZn16", "space_group": "R3m", "property": "electric field gradients and quadrupole couplings", "method": {"name": "r²SCAN", "program": "our DFT code", "known_error": "In our tests on 74 crystals, 83 quadrupole couplings of various elements lay typically 10% from the measured ones, and within 25% four times in five, though small ones can be far off."}, "notes": ["The gradients are for atoms at rest. Vzz is the tensor's principal value of largest size. A coupling is the size of eQVzz/h, for the isotope's tabulated quadrupole moment Q (Stone, IAEA, INDC(NDS)-0833, 2021). A site's number counts its element's sites in the structure's order.", "The gradient at Ni is less sure than the known error says. In our repeats of gradients over 0.3 × 10²¹ V/m² that passed our other checks, our DFT code's and VASP's sizes differed by over a quarter at 17 of 48 sites of Ni and 12 of 44 of Ir, against 4% of all others."], "caution": "Some of these results are doubtful; see the notes after them.", "structure": {"cell": {"a": 8.803, "c": 12.932}, "sites": [["Y", "3a", 0, 0, 0], ["Y", "3a", 0, 0, 0.3311], ["Ni", "3a", 0, 0, 0.5645], ["Zn", "3a", 0, 0, 0.7595], ["Zn", "9b", 0.1617, 0.8383, 0.4956], ["Zn", "9b", 0.1652, 0.8348, 0.1493], ["Zn", "9b", 0.1709, 0.8291, 0.8442], ["Zn", "18c", 0.0442, 0.3773, 0.3284]], "relaxed_in": "r²SCAN", "starting_structure": "a calculated one from the Alexandria database"}, "values": {"sites": {"Y1": {"Vzz_1e21_V_per_m2": null}, "Y2": {"Vzz_1e21_V_per_m2": -1.8, "asymmetry": 0.0}, "Ni": {"Vzz_1e21_V_per_m2": -1.79, "asymmetry": 0.0, "isotope": "61Ni", "quadrupole_coupling_size_MHz": 7.0, "highest_NQR_line_MHz": 3.5}, "Zn1": {"Vzz_1e21_V_per_m2": -4.28, "asymmetry": 0.0, "Vzz_axis": "along c (towards a neighbouring Ni)", "isotope": "67Zn", "quadrupole_coupling_size_MHz": 12.6, "highest_NQR_line_MHz": 3.78}, "Zn2": {"Vzz_1e21_V_per_m2": 1.3, "asymmetry": 0.33, "Vzz_axis": "at right angles to c", "isotope": "67Zn", "quadrupole_coupling_size_MHz": 3.82, "highest_NQR_line_MHz": 1.12}, "Zn3": {"Vzz_1e21_V_per_m2": 1.96, "asymmetry": 0.75, "Vzz_axis": "along c", "isotope": "67Zn", "quadrupole_coupling_size_MHz": 5.79, "highest_NQR_line_MHz": 1.6}, "Zn4": {"Vzz_1e21_V_per_m2": 1.4, "asymmetry": 0.77, "Vzz_axis": "at 79° to its shortest bond (to Zn)", "isotope": "67Zn", "quadrupole_coupling_size_MHz": 4.14, "highest_NQR_line_MHz": 1.14}, "Zn5": {"Vzz_1e21_V_per_m2": -2.81, "asymmetry": 0.57, "Vzz_axis": "at 44° to its shortest bond (to Zn)", "isotope": "67Zn", "quadrupole_coupling_size_MHz": 8.28, "highest_NQR_line_MHz": 2.35}}}, "ground_state": {"method": "r²SCAN", "program": "our DFT code", "energy_above_hull_meV_per_atom": 25, "magnetic_order": "none"}, "notes_on_the_results": {"notes": ["In 10²¹ V/m², Vzz comes out as −0.03 (asymmetry 0.00) at Y1. That isn't given as a value, since it changes much with the k-points.", "At Y2 and Ni, a coarser mesh of k-points may change the gradient by up to a quarter, or by 0.04 × 10²¹ V/m² where it is small."]}, "run_times": {"this_property": ["Our DFT code, r²SCAN single point with electric field gradients, 2 runs (19 atoms): 25 s (400 k-points) and 36 s (704 k-points) on 16 vCPUs (AMD EPYC)."]}}